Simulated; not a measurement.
{"property": "binding of a point defect to a dislocation", "host": "InP", "host_structure": "zinc-blende", "dislocation": "perfect screw dislocation", "burgers_vector": "1/2⟨110⟩, 4.18 Å long", "line": "⟨110⟩", "form": "glide set, reconstructed with a double period, which in r²SCAN lies 0.01 eV/Å above the lowest form found", "defect": "C in place of In", "series": ["Substitutes for In, and its vacancy, at the perfect screw dislocation (glide set) in InP, by defect", "C in place of In at the dislocations of InP, by dislocation"], "definition": "The defect's energy in the perfect crystal less that at its best place found at the core, each over the same cell without it, so that a positive value means attraction. The defect is defined by the atoms added and removed, and may take any shape. The main value has the Fermi level at the middle of each method's own gap, and on each side the charge that HSE06 makes stable there, among those found. The cores' own bands keep their filling. The guest has left its site and is bonded to In, as when it changes places with a neighbour, but only in the perfect crystal. No start had the guest and that neighbour far apart, which may be lower still.", "cell": "A periodic cell of 576 atoms, 16.7 Å long along the line, has two straight dislocations of opposite sign. Each lies 20 Å from the nearest other, and the cell was strained to cancel its mean stress, except along the line. They were begun undissociated, and the cell is too small for widely split partials. One dislocation takes the defect.", "method": "Plane-wave PAW DFT in our DFT code, at 0 K, with no vibrations or spin–orbit coupling. Every run has a cutoff of 330 eV (the middle of its fade, and below the program's default for many elements) and Gaussian smearing of 0.01 eV. r²SCAN relaxed the structures, at its own lattice. The values in HSE06 and a dielectric-dependent r²SCAN hybrid (10.3% exact exchange, which is 1/ε∞ in r²SCAN) are single points on those. Each supercell's energy follows our DFT code's search for lower electronic states, magnetic ones included. The reference is a perfect supercell of 576 atoms with the same length along the line. Forces are under 0.02 eV/Å, at the k-point (¼, ¼, ¼). Charged cells have Kumagai and Oba's correction, with r²SCAN's static permittivity (a mean of 12.7), and the two cells are aligned by the potential at the atoms farthest from the cores. A charge counts only where our own test finds its carriers bound to the defect, and not spread through the cell or along a core. A carrier that only a hybrid's own relaxation would trap is missed.", "search": "At the core the learned potential PET-MAD made 64 relaxations, from unlike sites and from random leaps. At each charge of the main search another learned potential relaxed 44 starts. DFT relaxed 36 structures: the lowest of those and some sites picked for their strain or bonding, and at other charges its own lowest and some with a bond opened, and some in which the guest had changed places with a neighbour, on selected bonds only. The perfect crystal was searched likewise, with 15 in DFT, some from such a change of places.", "known_errors": "This kind of calculation missed its small check against measurements. In Si, r²SCAN binds neutral O 44% and neutral B 90% more strongly than measured, and neutral Au 53% more weakly, though measurements average over sites. A weaker check of sites, mostly against images of nitride alloys, passed with 9 of 10: in eight cases in GaN, AlN and diamond (four from one experiment) r²SCAN puts the solute on the observed side of the core, as its size alone would, and in GaN it picks the dislocation that gathers more Al, but not the one that gathers more Mg. Binding energies in other hosts, and the charge levels, are unchecked. In 15 repeats, a cell with 1.8 times the atoms changed r²SCAN's binding by 0.025 eV (3%) on average, and by up to 0.08 eV (20%) for a charged dopant in GaAs. In 5, a longer line changed it by 0.016 eV (1%) on average. In 29 random cases, two searches from different seeds, one twice as wide and neither with exchanges of atoms, gave main values within 0.05 eV in 25. For a vacancy and an interstitial in SiC they differed by 0.6 and 0.7 eV (19 and 66%). In 6 cases the energy at some charge differed by over 0.1 eV, so the other charges and the levels are less sure. On 67 bindings in 14 semiconductors, r²SCAN in VASP differed by 0.024 eV (2%) on average, and at most by 0.18 eV (43%), for Cu in InP. That leaves out five in which VASP ended in another spin state, and those in which it gave no value. In 58 tests of r²SCAN, PBEsol and RPBE on small cells, these settings gave forces within 0.5% of those at 600 eV with the default cores.", "charge": {"at_the_core": 1, "in_the_perfect_crystal": 1}, "binding_energy_eV": {"r²SCAN": 1.45, "HSE06": 1.61, "dielectric-dependent r²SCAN hybrid": 1.55}, "agreement": "All find attraction. They span 0.16 eV, or 10% of their mean size.", "by_charge": {"+2": {"r²SCAN at the core": "3 P at 1.83–1.86 Å, 1.0 μB, but not stable while the clean core is neutral, so the core itself may hold these carriers", "r²SCAN in the perfect crystal": "not calculated"}, "+1": {"r²SCAN at the core": "3 P at 1.76–1.87 Å, 0.0 μB", "r²SCAN in the perfect crystal": "1 P + 3 In at 1.79–2.36 Å, 0.0 μB", "binding_eV": {"r²SCAN": 1.45, "HSE06": 1.61}}, "0": {"r²SCAN at the core": "3 P at 1.75–1.84 Å, 1.0 μB", "r²SCAN in the perfect crystal": "3 P at 1.86 Å, 1.0 μB", "binding_eV": {"r²SCAN": 1.49}}, "−1": {"r²SCAN at the core": "3 P at 1.74–1.84 Å, 0.0 μB", "r²SCAN in the perfect crystal": "3 P at 1.83 Å, 0.0 μB", "binding_eV": {"r²SCAN": 1.92, "HSE06": 2.0}}, "−2": {"r²SCAN at the core": "3 P at 1.77–1.81 Å, 1.0 μB, but not stable while the clean core is neutral, so the core itself may hold these carriers", "r²SCAN in the perfect crystal": "leaves electrons in a band"}, "−3": {"r²SCAN at the core": "2 P + 1 In at 1.73–2.23 Å, 0.0 μB, but not stable while the clean core is neutral, so the core itself may hold these carriers", "r²SCAN in the perfect crystal": "leaves electrons in a band"}}, "charge_levels": {"about": "Transitions between the charges that count, in eV above the perfect crystal's valence edge, so with no shallow, hydrogen-like ones. HSE06 has only the charges that r²SCAN makes stable, or nearly so, in or near its gap, at the core or in the crystal. The core's are given only within the window in which the clean core stays neutral, as judged by the clean array's bands and by opening a bond to trap two carriers.", "r²SCAN": {"crystal's_gap": 1.03, "in_the_perfect_crystal": {"+1/0": 0.95}, "window": [0.25, 0.93], "at_the_core": {"+1/−1": 0.76}, "binding_eV_with_the_Fermi_level_at_the_window's_ends": [1.45, 1.79]}, "HSE06": {"crystal's_gap": 1.36, "in_the_perfect_crystal": {"+1/0": 1.19, "0/−1": 1.28}, "window": [0.55, 1.25], "at_the_core": {"+1/−1": 1.04}, "binding_eV_with_the_Fermi_level_at_the_window's_ends": [1.61, 1.97]}}, "by_place": {"about": "r²SCAN's binding at each unlike place that it relaxed, with the charge +1 there and in the perfect crystal. In the crystal the guest has changed places with a neighbour, so a place where it has kept its site is omitted, unless that is the best. Where the guest has left its site, x and y are its own, and the volume is that site's.", "columns": ["x from the core's middle (Å)", "y", "the clean site's volume (% over the crystal's)", "nearest atoms", "binding (eV)"], "rows": [[-1.4, 1.0, 10.8, "3 P at 1.76–1.87 Å", 1.45], [0.2, -0.1, 11.0, "2 P + 1 In at 1.81–2.33 Å", 1.18], [0.2, -0.1, 10.8, "2 P + 1 In at 1.82–2.34 Å", 1.18], [-3.3, 0.2, 10.8, "1 P + 3 In at 1.80–2.37 Å", 1.11], [-1.3, 3.1, 11.0, "1 P + 3 In at 1.80–2.37 Å", 1.09], [0.4, -0.7, 6.0, "2 P + 2 In at 1.90–2.34 Å", -0.78]]}, "structures_in_r²SCAN": {"about": "Of the main states. Atoms are given in Å from the guest, with z along the line, and at the core y normal to {111}. The crystal's nearest neighbours are 2.56 Å apart. A Löwdin charge depends on its basis, and suits only a comparison of the two places.", "clean_core": {"period_ang": 8.35, "in_8.35_ang_of_line": {"rings_of_3_4_5_or_7_atoms": {"5": 4, "7": 8}, "atoms_without_their_four_usual_neighbours": {"In bonded to 1 In and 3 P": 2, "P bonded to 3 In and 1 P": 2}}, "shortest_and_longest_bonds_ang": {"In–P": [2.52, 2.69], "P–P": [2.26, 2.26], "In–In": [2.95, 2.95]}, "least_and_greatest_bond_angle_deg": [90, 128]}, "at_the_core": {"ang_from_the_core's_middle": 1.7, "clean_site's_Voronoi_volume_percent_over_the_crystal's": 10.8, "clean_site's_neighbours": {"In": 1, "P": 3}, "electron's_potential_energy_at_the_clean_site_over_the_far_atoms'_eV": 0.17, "nearest_atoms": "3 P at 1.76–1.87 Å", "ang_off_its_site": 0.72, "host_atoms_that_moved_over_0.3_bonds": 1, "Lowdin_charge_e": -0.63, "moment_added_to_the_cell_muB": 0.0, "charge_correction_eV": 0.06, "atoms": ["C 0.00 0.00 0.00", "P 1.39 -0.93 -0.54", "P 0.11 1.84 -0.24", "P -1.67 -0.78 0.29", "In -3.23 -0.12 -1.74", "In -1.07 3.08 1.76", "P 1.64 -1.28 -3.16", "In 3.85 -0.22 0.43", "In 1.52 -3.58 -0.38", "In 2.52 2.95 -0.84", "In -1.02 3.07 -2.32", "In -3.23 -0.13 2.37", "In -1.86 -3.42 1.00", "P -2.14 -1.00 -3.85", "P 3.83 2.24 1.19"]}, "in_the_perfect_crystal": {"nearest_atoms": "1 P + 3 In at 1.79–2.36 Å", "ang_off_its_site": 2.15, "host_atoms_that_moved_over_0.3_bonds": 1, "Lowdin_charge_e": -0.81, "moment_added_to_the_cell_muB": 0.0, "charge_correction_eV": 0.06, "shape": "The guest has left its site and is bonded to In, as when it changes places with a neighbour.", "atoms": ["C 0.00 0.00 0.00", "P 0.00 -1.79 0.00", "In 2.13 1.02 0.00", "In -1.06 1.02 1.85", "In -1.06 1.02 -1.85", "P -2.08 -2.80 0.00", "P 1.04 -2.79 1.81", "P 1.04 -2.79 -1.81", "P -3.56 0.43 2.06", "P -3.56 0.43 -2.06", "P 3.56 0.43 -2.06", "P 3.56 0.43 2.06", "P 0.00 0.43 4.12", "P 0.00 0.43 -4.12", "P -1.16 3.64 2.02", "P -1.16 3.64 -2.02", "P 2.34 3.64 0.00"]}}, "run_times": ["r²SCAN relaxation of the host alone in the dipole's cell, with a search for lower electronic states, in our DFT code (576 atoms): 54 s on one H200.", "a search of a defect's sites and shapes, with the learned potential PET-MAD, 2 runs (576 atoms): 314 to 377 s each on 16 vCPUs (AMD EPYC).", "r²SCAN relaxation of the defect in the dipole's cell, with a search for lower electronic states, in our DFT code, 36 runs (576 atoms): 50 to 472 s each on one H100.", "relaxations with a learned potential, and not DFT, 11 runs (576 atoms): 3 to 15 s each on one shared H100.", "r²SCAN relaxation of the host after the guest has left, in the dipole's cell, with a search for lower electronic states, in our DFT code, 10 runs (576 atoms): 62 to 84 s each on one H100.", "HSE06 single point of the defect in the dipole's cell, with a search for lower electronic states, in our DFT code, 4 runs (576 atoms): 132 to 142 s each on one H100.", "HSE06 single point of the host alone in the dipole's cell, with a search for lower electronic states, in our DFT code (576 atoms): 109 s on one H200.", "r²SCAN relaxation of carriers that the clean core traps, in the dipole's cell, with a search for lower electronic states, in our DFT code, 3 runs (576 atoms): 59 to 450 s each on one H200.", "r²SCAN relaxation of carriers that the clean core traps, in the dipole's cell, with a search for lower electronic states, in our DFT code (576 atoms): 65 s on one H100.", "HSE06 single point of carriers that the clean core traps, in the dipole's cell, with a search for lower electronic states, in our DFT code, 2 runs (576 atoms): 107 to 114 s each on one H200.", "dielectric-dependent r²SCAN hybrid single point of the defect in the dipole's cell, with a search for lower electronic states, in our DFT code (576 atoms): 180 s on one H100.", "dielectric-dependent r²SCAN hybrid single point of the host alone in the dipole's cell, with a search for lower electronic states, in our DFT code (576 atoms): 151 s on one H100.", "r²SCAN relaxation of the host alone in the perfect supercell, with a search for lower electronic states, in our DFT code (576 atoms): 46 s on one H100.", "r²SCAN relaxation of the defect in the perfect supercell, with a search for lower electronic states, in our DFT code, 9 runs (576 atoms): 52 to 161 s each on one H200.", "r²SCAN relaxation of the defect in the perfect supercell, with a search for lower electronic states, in our DFT code, 6 runs (576 atoms): 52 to 140 s each on one H100.", "HSE06 single point of the defect in the perfect supercell, with a search for lower electronic states, in our DFT code (576 atoms): 132 s on one H100.", "HSE06 single point of the host alone in the perfect supercell, with a search for lower electronic states, in our DFT code (576 atoms): 111 s on one H200.", "HSE06 single point of the defect in the perfect supercell, with a search for lower electronic states, in our DFT code, 2 runs (576 atoms): 122 s each on one H200.", "dielectric-dependent r²SCAN hybrid single point of the defect in the perfect supercell, with a search for lower electronic states, in our DFT code (576 atoms): 165 s on one H100.", "dielectric-dependent r²SCAN hybrid single point of the host alone in the perfect supercell, with a search for lower electronic states, in our DFT code (576 atoms): 148 s on one H200."]}